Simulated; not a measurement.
{"formula": "CdO", "space_group": "Fm-3m", "property": "relaxed structure and ground state", "method": {"name": "r²SCAN+D3", "program": "dft", "in_general": "The crystal is relaxed with density functional theory in a plane-wave PAW code, using r²SCAN+D3, with spin. That is r²SCAN, a meta-GGA functional, with the D3(BJ) correction for dispersion forces. DFT starts from a learned potential's guess (PET-MAD or PET-OMat) where that lies near the starting structure, and from the starting structure too where the guess goes far. A few collinear magnetic orders are tried wherever a moment survives, and the relaxation keeps the starting symmetry unless such an order lowers it. All this is at 0 K, for perfectly ordered crystals, without zero-point energy, spin–orbit coupling or a Hubbard U. D3 adds an attraction between pairs of atoms, whose strength goes by their elements and their numbers of neighbours. It is used with Becke–Johnson damping and without its three-body term. D4 has one, but its pair terms differ too, since they depend on charges and have other fitted numbers. In the binding between layers, chains or molecules, that difference outweighed the triples in about half of 38 crystals that we compared. For some elements the pairs' strength can change abruptly with the number of neighbours, which put steps of up to 75 meV per atom in the energies of their measured crystals as we scaled the cells. Such steps turned up with Cr, Mn, Fe, Co, Ni, Ge, Mo, Tc, Ru, Pd, In, Sn, W, Re, Tl and Pb, though seldom with some of them."}, "structure": {"cell": {"a": 4.687}, "sites": [["Cd", "4a", 0, 0, 0], ["O", "4b", 0.5, 0.5, 0.5]], "relaxed_in": "r²SCAN+D3", "starting_structure": "a measured one from the Crystallography Open Database", "before_relaxation": {"space_group": "Fm-3m", "cell": {"a": 4.696}, "sites": [["Cd", "4a", 0, 0, 0], ["O", "4b", 0.5, 0.5, 0.5]]}}, "values": {"volume_Å3_per_atom": 12.87, "density_g_per_cm3": 8.28, "formation_energy_eV_per_atom": -1.291, "band_gap_eV": 0.12, "least_direct_gap_eV": 1.53, "magnetic_order": "none"}, "measured": ["Measured at an unlisted temperature: a = 4.696 Å (Zhang, Physics and Chemistry of Minerals, 1999; COD 9006671). The relaxed volume is 0.6% smaller."], "notes_on_the_results": {"notes": ["Relaxed CdO: space group Fm-3m, 2 atoms in the primitive cell, 12.87 Å³ per atom, 8.28 g/cm³", "Neighbours: Cd has 6 O at 2.34 Å [CdO₆ octahedron]. O has 6 Cd at 2.34 Å. The shortest Cd–Cd distance is 3.31 Å.", "Formation energy: −1.291 eV per atom, from hcp Cd (space group P6_3/mmc) and O₂ molecules.", "Magnetism: no moments survive from a start with parallel spins.", "Band gap (r²SCAN+D3): 0.12 eV, indirect, from L to Γ. The least direct gap is 1.53 eV, at Γ."]}, "run_times": {"this_calculation": ["r²SCAN+D3 single point, 5 runs (2 atoms): from 2 s (11×11×11 k-mesh) to 6 s (3,456 k-points) on 4 vCPUs (Intel Xeon), summing to 18 s.", "r²SCAN+D3 relaxation (2 atoms, 9×9×9 k-mesh, 4 steps): 12 s on 4 vCPUs (Intel Xeon).", "r²SCAN+D3 single point with band energies, 2 runs (2 atoms, 10×10×10 k-mesh): 1 s (bands at 5 k-points) and 6 s (bands at 146 k-points) on 4 vCPUs (Intel Xeon).", "s-dftd3, D3 dispersion energies at several volumes (2 atoms): 1 s on 4 vCPUs (AMD EPYC).", "Together these used 2.5 vCPU-minutes."]}}